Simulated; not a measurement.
{"formula": "Na3AgNp3S8", "space_group": "R-3m", "property": "a calculation that gave no result", "of": {"calculation": "an absorption spectrum", "settings": {"gap": "HSE06", "wavelength": 589, "thickness": 500}}, "method": {"name": "an absorption spectrum, for the crystal as relaxed in r²SCAN", "program": "dft"}, "notes": ["The remaining notes are on the crystal's structure and ground state.", "A partly filled 5f shell has several states in r²SCAN, and a calculation can end in one that is up to 0.1 eV per atom above the lowest, with another gap and another ranking of the magnetic orders.", "The ground state's moments on neptunium are the spins alone, without the orbital moments that spin–orbit coupling brings. The real moments on neptunium, and their order, may be quite different, or they may vanish.", "r²SCAN can choose the wrong magnetic order, or give one to a crystal that really has none."], "caution": "The crystal's structure or ground state is in some doubt; see the notes after the results.", "structure": {"cell": {"a": 7.921, "c": 19.792}, "sites": [["Na", "9d", 0.5, 0, 0.5], ["Ag", "3a", 0, 0, 0], ["Np", "9e", 0.5, 0, 0], ["S", "6c", 0, 0, 0.2545], ["S", "18h", 0.1589, 0.8411, 0.5918]], "relaxed_in": "r²SCAN", "starting_structure": "a calculated one from the Alexandria database"}, "ground_state": {"method": "r²SCAN", "program": "dft", "energy_above_hull_meV_per_atom": 69, "magnetic_order": "antiferromagnetic", "kind_of_order_is_decided_in_this_method": false}, "notes_on_the_results": {"notes": ["It was stopped before it finished.", "The remaining notes are on the crystal's structure and ground state.", "The magnetic order is undecided, since the lowest states are too close to rank with confidence.", "The gap depends on the order: in r²SCAN and on the same k-points, another state, with a net moment of 3.0 μB per formula unit, has a gap that is 0.15 eV narrower.", "The ground state's band edges weren't searched for again with spin–orbit coupling, so its gap with that may be too wide.", "In r²SCAN, a gap as narrow as this crystal's is often half the real one, or less."]}, "run_times": {"this_calculation": ["r²SCAN single point with independent-particle optics, unfinished (30 atoms, 64 k-points, 204 empty bands, spin-polarised): 5.0 h on 16 vCPUs (Intel Xeon)."]}}